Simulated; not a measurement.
{"formula": "Sc2NiGeSi", "space_group": "C2/m", "property": "surface energy and work function", "of": {"face": "(0 1 0)", "termination": "Sc2NiGeSi, with Sc2NiGeSi at 1.99 Å beneath it as cut"}, "method": {"name": "r²SCAN on a slab", "program": "dft", "known_error": "In our r²SCAN tests on four faces of Fe and Ni, work functions were 0.25 to 1.0 eV too low, and Fe's mean surface energy matched measurement; other magnets' are untested."}, "notes": ["The slab was started in the crystal's magnetic order, and no other was tried at the face.", "The surface stress is rough: in our test on one face of a metal, it went from 0.8 to 1.9 N/m with the mesh and the thickness.", "The slab is bare and stoichiometric. A learned potential (PET-OMat) chose its cut and starting positions, from which r²SCAN relaxed it. A reconstruction may have been missed, and no other thickness was tried.", "The remaining notes are on the crystal's structure and ground state.", "r²SCAN can give a metal moments that are too large, or that the real one lacks, and can choose the wrong order."], "values": {"surface_energy_J_per_m2": 1.95, "work_function_eV": 4.08, "tensile_surface_stress_averaged_over_directions_N_per_m": 1.2, "outer_atoms_move_out_from_slab_middle_A": {"Si": 0.16, "Sc": -0.07, "Ge": -0.01, "Ni": -0.2}}, "structure": {"cell": {"a": 9.828, "b": 3.986, "c": 9.54, "beta": 118.27}, "sites": [["Sc", "4i", -0.0024, 0, 0.1701], ["Sc", "4i", 0.1841, 0, 0.6058], ["Ni", "4i", 0.2717, 0, 0.1304], ["Ge", "4i", 0.4805, 0, 0.6247], ["Si", "4i", 0.357, 0, 0.9332]], "relaxed_in": "r²SCAN", "starting_structure": "a calculated one from the Open Quantum Materials Database", "slab": {"atoms": 60, "thickness_A": 12.0, "surface_cell": {"a": 9.54, "b": 9.83, "gamma": 61.7}}}, "ground_state": {"method": "r²SCAN", "program": "dft", "energy_above_hull_meV_per_atom": 2, "magnetic_order": "ferromagnetic"}, "notes_on_the_results": {"notes": ["The cut breaks 14.5 Sc–Ge (2.73 to 2.89 Å), 9.7 Sc–Ni (2.87 to 3.08 Å), 9.7 Sc–Si (2.83 to 2.88 Å), 7.3 Sc–Sc (3.46 to 3.49 Å) and 4.8 Ni–Si (2.28 Å) bonds per nm², for the two new faces together."]}, "run_times": {"this_property": ["The learned potential PET-OMat, first guess at the structure, which DFT may not use (10 atoms): 8 s on 4 vCPUs (Intel Xeon).", "The learned potential PET-OMat, screening and relaxations of candidate slabs, 3 runs (at most 96 atoms): from 23 s (1 face) to 3.5 min (15 faces) on 16 vCPUs, summing to 4.3 min.", "r²SCAN relaxation in a fixed cell, 3 runs (spin-polarised, cell with vacuum): from 2.0 min (20 atoms, 100 k-points, 6 steps) to 4.2 min (30 atoms, 50 k-points, 5 steps) on 16 vCPUs (Intel Xeon), summing to 10 min.", "r²SCAN single point, 6 runs (spin-polarised): from 57 s (20 atoms, 196 k-points, cell with vacuum) to 6.2 min (60 atoms, 36 k-points, cell with vacuum) on 16 vCPUs, summing to 17 min.", "Together these used 8.5 vCPU-hours.", "These runs were for 3 cuts of its faces together."]}}